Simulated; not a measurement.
{"material": "amorphous Sn₆₆W₁₈Ge₁₆ oxide", "nominal_atomic_percent": {"Ge": 5.03, "O": 68.55, "Sn": 20.75, "W": 5.66}, "how_its_cells_were_made": "The learned potential PET-MAD-S 1.6 cooled 6 melts of about 101 atoms (starting temperature 3200 to 3800 K) at 71 to 83 K/ps, with its pressure corrected to DFT's, to 45% of their starting temperature, and then to 300 K in a few ps. VASP, in r²SCAN+rVV10 without spin, then relaxed each glass's atoms and volume at 0 K. Springs kept the hot anions from pairing. So fast a quench leaves more disorder than a real glass has, and the composition may really crystallise or unmix.", "cell": "Number 6 of 6. One cell's values scatter about the glass's.", "atoms_in_the_cell": {"Ge": 5, "O": 70, "Sn": 21, "W": 6}, "structure": {"method": "A learned potential's quench, last relaxed in r²SCAN+rVV10 by our DFT code.", "cubic_cell_side_angstrom": 10.973, "positions_angstrom": {"Ge": [[9.7, 6.36, 10.45], [3.91, 0.03, 6.88], [5.76, 8.35, 6.39], [0.09, 9.72, 2.99], [9.57, 7.62, 5.43]], "O": [[4.93, 2.9, 2.83], [0.48, 3.21, 2.14], [9.68, 2.0, 10.12], [5.44, 7.12, 5.24], [10.31, 3.19, 7.29], [2.53, 5.04, 2.14], [7.16, 3.03, 10.12], [1.0, 4.41, 0.05], [4.1, 8.97, 3.69], [8.82, 7.45, 9.26], [0.56, 3.96, 4.74], [1.74, 9.61, 6.81], [6.65, 5.65, 9.48], [10.45, 8.59, 6.71], [6.28, 7.99, 8.01], [6.96, 10.89, 10.06], [10.6, 6.2, 5.37], [2.88, 2.53, 0.61], [10.33, 9.78, 10.06], [7.69, 6.94, 3.26], [5.27, 1.38, 0.15], [8.06, 7.26, 6.17], [4.52, 5.43, 7.39], [5.58, 4.36, 5.2], [2.19, 1.46, 3.16], [8.69, 6.55, 0.93], [3.02, 5.11, 4.78], [1.78, 8.31, 9.15], [4.83, 4.27, 0.34], [0.11, 6.38, 8.07], [2.37, 3.87, 7.1], [9.6, 8.67, 4.01], [10.68, 5.89, 2.64], [6.64, 9.74, 5.75], [10.31, 8.89, 1.63], [7.47, 10.11, 2.82], [8.29, 4.69, 7.35], [2.19, 7.45, 3.63], [7.59, 9.04, 0.5], [0.95, 9.73, 4.51], [9.71, 4.67, 9.97], [4.16, 9.13, 6.72], [1.57, 9.86, 1.96], [10.9, 0.59, 7.88], [2.25, 7.12, 6.42], [1.15, 2.37, 9.47], [9.18, 3.57, 1.26], [3.64, 10.95, 5.14], [10.3, 0.37, 3.12], [0.27, 6.96, 10.84], [4.84, 6.45, 2.59], [0.89, 1.37, 5.63], [5.58, 0.37, 7.51], [6.91, 4.6, 2.28], [8.26, 10.07, 7.8], [9.11, 0.1, 5.59], [2.69, 7.69, 0.93], [4.3, 0.23, 2.18], [0.4, 1.28, 0.77], [7.32, 1.45, 1.88], [9.4, 2.52, 4.23], [2.0, 10.55, 10.55], [6.94, 1.21, 5.03], [2.83, 0.92, 7.87], [7.67, 1.72, 7.77], [5.09, 8.93, 1.24], [8.29, 4.88, 4.46], [3.12, 5.33, 10.0], [4.87, 2.97, 8.46], [3.95, 2.46, 5.62]], "Sn": [[2.46, 0.64, 1.3], [8.76, 3.27, 8.79], [4.93, 4.77, 9.26], [2.73, 8.79, 5.15], [6.16, 3.03, 1.24], [0.31, 0.58, 9.81], [0.4, 2.13, 3.83], [8.43, 8.37, 2.17], [9.69, 4.27, 5.71], [6.26, 5.72, 3.99], [1.27, 5.65, 3.8], [6.03, 1.57, 9.23], [8.36, 9.46, 9.69], [0.06, 10.57, 6.19], [6.22, 10.71, 1.13], [7.55, 6.47, 7.96], [1.09, 8.71, 0.14], [4.12, 1.48, 3.86], [8.32, 0.91, 3.58], [1.28, 2.28, 7.48], [8.84, 5.19, 2.49]], "W": [[3.94, 7.94, 2.22], [2.84, 4.32, 0.55], [1.07, 7.74, 7.62], [3.9, 4.27, 6.07], [7.46, 0.22, 6.56], [10.74, 3.11, 0.45]]}}, "density": {"method": "The volume that VASP's r²SCAN+rVV10 gave after the learned potential's quench.", "known_error": "It was 4% from the measured density (root mean square) in 45 oxide glasses and dense films.", "g_per_cm3": 6.38}, "thermal_conductivity": {"method": "Calculated by the harmonic theory of Allen and Feldman, in r²SCAN+rVV10 without spin, by our plane-wave PAW DFT code. That relaxed the cell's atoms again at its volume, to 0.003 eV/Å, and found its force constants by perturbation theory, at 500 eV and Γ. They were interpolated to 4×4×4 wavevectors, with the long-ranged forces of the Born charges. A mode's diffusivity sums its couplings to the others by the heat flux, and we gave that sum's delta function a Gaussian's standard deviation of 1.1 meV, which is four spacings of the lower half of the modes. The modes have Bose–Einstein statistics, and the structure is frozen at every temperature. Anharmonicity, the long free paths of sound waves, any electrons' heat and a film's interfaces are left out.", "known_error": "It usually reads low, and it failed its check on films. For about 55 bulk oxide glasses at room temperature, it gave a median 0.8 of the measured value, and 0.65 to 1.1 for eight in ten. About a quarter of those were measured as diffusivities, which we multiplied by our own heat capacities. For 19 oxide and nitride films the median was 0.8 too, but that range was 0.5 to 1.6, and it predicted the changes between one laboratory's films no better than assuming none. In–Zn and In–Ga–Zn oxides read 0.45 to 0.75, and no oxide of Hf or Zr could be checked. Other temperatures are nearly unchecked, and the cold values can be much lower still, as Si₃N₄'s was at 100 K.", "at_300_k_w_per_m_k": 0.658, "along_x_y_and_z_at_300_k_w_per_m_k": [0.605, 0.643, 0.725], "by_temperature_w_per_m_k": {"100 K": 0.355, "150 K": 0.475, "200 K": 0.557, "250 K": 0.615, "300 K": 0.658, "400 K": 0.711, "500 K": 0.742, "600 K": 0.761}}, "dielectric_response": {"method": "Perturbation theory in r²SCAN+rVV10 by our DFT code, on a shifted 2×2×2 mesh, with the ions' part from the harmonic modes at Γ. One soft mode can dominate that part in a cell.", "known_error": "These weren't themselves checked against measurements. In 356 oxide cells both constants were a median 2% above those of a method in VASP, whose static constant erred by about 25% against measured oxides. That one was 1.6 to 1.8 times too high for five of nine films with much La or Zr, and only 0.4 to 0.6 of the four highest measured constants, those of Nb₂O₅, SrTa₂O₆, LaLuO₃ and a bismuth borate.", "electronic_dielectric_constant": 4.17, "static_dielectric_constant": 13.6, "mean_born_charges_e": {"Ge": 3.68, "O": -2.05, "Sn": 4.31, "W": 5.76}}, "run_times": ["r²SCAN+rVV10 relaxation, perturbation theory with a field and Allen–Feldman sums in our DFT code (102 atoms): 619 s on 16 vCPUs (AMD EPYC)."]}